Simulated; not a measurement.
{"formula": "K3PuSb2Se6", "space_group": "C2/m", "property": "magnetic ordering temperature, exchange couplings and magnons", "method": {"name": "r²SCAN+rVV10 fit to collinear orders' energies, with a classical Monte Carlo", "program": "The DFT code and UppASD 6.0.2", "known_error": "Our tests had too few crystals with such spins to give its error."}, "notes": ["These values belong to the calculated collinear order, which may well not be the real one, and another order would have others.", "The couplings are from the energies of collinear orders, with the relaxed crystal held. 10 runs were made, in cells of up to 24 atoms. The k-meshes have 12 to 18 points.", "The Curie–Weiss temperature is much rougher than an ordering temperature, and can have the wrong sign where couplings compete.", "With the same couplings, quantum spins S would have mean-field and Curie–Weiss temperatures (S + 1)/S times as large as these classical ones.", "The remaining notes are on the crystal's structure and ground state.", "A partly filled 5f shell has several states in r²SCAN, and a calculation can end in one that is up to 0.1 eV per atom above the lowest, with another gap and another ranking of the magnetic orders.", "r²SCAN puts the filled 5f levels of plutonium too high and the empty ones too low, so the real gap may be much wider than r²SCAN's.", "With spin–orbit coupling a gap in r²SCAN+rVV10 is usually too narrow, so it needn't be nearer the real one than the gap without.", "r²SCAN+rVV10 can choose the wrong magnetic order, or give one to a crystal that really has none."], "caution": "Some of these results are doubtful; see the notes after them.", "structure": {"cell": {"a": 7.335, "b": 12.691, "c": 7.941, "beta": 108.02}, "sites": [["K", "2a", 0, 0, 0], ["K", "4g", 0, 0.3326, 0], ["Pu", "2d", 0, 0.5, 0.5], ["Sb", "4h", 0, 0.1668, 0.5], ["Se", "4i", 0.2325, 0, 0.7113], ["Se", "8j", 0.2384, 0.3316, 0.709]], "relaxed_in": "r²SCAN+rVV10", "starting_structure": "a calculated one from the Alexandria database"}, "values": {"neel_temperature_K": null}, "ground_state": {"method": "r²SCAN+rVV10", "program": "dft", "energy_above_hull_meV_per_atom": 15, "magnetic_order": "antiferromagnetic", "kind_of_order_is_decided_in_this_method": false}, "notes_on_the_results": {"notes": ["The fit is too poor for any of the figures below to be given as a value. Such a misfit comes from couplings of more than two spins, from orbitals that are filled differently in different orders, or from longer couplings than could be fitted.", "They are fitted to E = −Σ J e·e over pairs of unit vectors, so a positive J favours parallel spins. There are 4 couplings, out to 9.0 Å, which take in those of longer bonds. Of the couplings, 3 are too small to tell from none, and taken as none. The fit misses the energies by 8.1 meV per spin, where those energies span 28 meV per spin. The spins are Pu 5.0 μB, by the orders' net moments. Spin–orbit coupling is left out, and the functional describes the f moments of Pu badly, so what follows may be far from the truth.", "The chief couplings in meV, each with the first atom's number of such neighbours and how their spins lie: Pu–Pu +4.14 (4 at 7.33 Å, half opposed).", "All of one atom's couplings add up to: Pu 0.00 meV. In such a sum each counts as positive where it favours this order. In the model, parallel spins lie 8.3 meV per spin below this order, with the structure held.", "Cooled in UppASD, the model ends in a spiral or canted state, 8.3 meV per spin below this order. In that state the Pu–Pu pairs at 7.33 Å that are opposed in this order have a mean cosine of +1.00. The gain is under twice what the fit misses its own energies by, so it doesn't show which state is really lower.", "In a classical Monte Carlo (UppASD) the cooled state orders at 27 K, against 64 K in mean field. That state isn't the collinear order that was calculated. In one direction its order has next to no stiffness, since its layers or chains are hardly coupled or since couplings cancel, and a lone layer or chain of such spins never quite orders. So the Monte Carlo's figure is only an estimate: the temperature at which the order spreads across the finite sample that was simulated, or across one of its layers. Whether and where the real crystal orders would depend on its anisotropy and on quantum fluctuations, which are left out. The Curie–Weiss temperature is +64 K for these classical spins.", "The remaining notes are on the crystal's structure and ground state.", "The ground state's moments on plutonium are the spins alone, without the orbital moments that spin–orbit coupling brings. The real moments on plutonium, and their order, may be quite different, or they may vanish.", "The magnetic order is undecided, since the lowest states are too close to rank with confidence.", "The ground state's band edges weren't searched for again with spin–orbit coupling, so its gap with that may be too wide."]}, "run_times": {"this_property": ["r²SCAN+rVV10 single point, 10 runs (24 atoms, spin-polarised): from 2.5 min (12 k-points) to 12 min (18 k-points) on 16 vCPUs, summing to 59 min.", "UppASD, classical Heisenberg Monte Carlo temperature scan with the model's ground state (2 spins and 4 couplings per cell, supercells of some thousands of spins): 51 s on 16 vCPUs (AMD EPYC).", "Together these used 16 vCPU-hours."]}}